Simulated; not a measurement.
{"formula": "MnPt2Zn", "space_group": "I4/mmm", "property": "electric field gradients and quadrupole couplings", "method": {"name": "r²SCAN", "program": "dft", "known_error": "These runs use the DFT code's usual PAW data, as the ground state did."}, "notes": ["The gradients are for atoms at rest. Vzz is the tensor's principal value of largest size. A coupling is the size of eQVzz/h, for the isotope's tabulated quadrupole moment Q (Stone, IAEA, INDC(NDS)-0833, 2021).", "Spin–orbit coupling is left out, which can move the gradients at and beside Pt. In our tests it moved some heavy elements' by next to nothing, and Bi's in Bi₂Se₃ by over half.", "We haven't compared a gradient at Pt with measurement, so the known error doesn't cover it.", "The gradients are those of the magnetic state, whose order, uneven filling of the orbitals or slight distortion can give a site a gradient or an asymmetry that the structure's symmetry forbids. Where it makes a site's atoms differ, the largest is given. An NQR line leaves out the hyperfine field of that order, which would split it.", "The remaining notes are on the crystal's structure and ground state.", "r²SCAN can give a metal moments that are too large, or that the real one lacks, and can choose the wrong order."], "caution": "Some of these results are doubtful; see the notes after them.", "structure": {"cell": {"a": 4.033, "c": 7.105}, "sites": [["Mn", "2a", 0, 0, 0], ["Pt", "4d", 0, 0.5, 0.25], ["Zn", "2b", 0, 0, 0.5]], "relaxed_in": "r²SCAN", "starting_structure": "a calculated one from the Open Quantum Materials Database"}, "values": {"sites": {"Mn": {"Vzz_1e21_V_per_m2": -2.14, "asymmetry": 0.0, "isotope": "55Mn", "quadrupole_coupling_size_MHz": 17.1, "highest_NQR_line_MHz": 5.13}, "Pt": {"Vzz_1e21_V_per_m2": 17.3, "asymmetry": 0.0, "Vzz_axis": "along c"}, "Zn": {"Vzz_1e21_V_per_m2": -1.4, "asymmetry": 0.0, "isotope": "67Zn", "quadrupole_coupling_size_MHz": 4.12, "highest_NQR_line_MHz": 1.23}}}, "ground_state": {"method": "r²SCAN", "program": "dft", "energy_above_hull_meV_per_atom": 0, "magnetic_order": "antiferromagnetic"}, "notes_on_the_results": {"notes": ["By Löwdin's projections in the DFT code, Pt's d orbitals hold 9.22 electrons, and dxy + dx²−y² − (dxz + dyz)/2 − dz² is −0.05, with z along the axis of Vzz. These counts move charge from anions to cations, so they compare only between sites with like neighbours, and to about 0.03 electron. A positive imbalance makes Vzz more positive, but uneven p orbitals, which aren't counted, often outweigh it.", "The gradient at Pt is what is left of large parts that cancel.", "At Mn and Zn, a coarser mesh of k-points may change the gradient by up to a quarter, or by 0.04 × 10²¹ V/m² where it is small."]}, "run_times": {"this_property": ["r²SCAN single point with electric field gradients (8 atoms, 3,200 k-points, spin-polarised): 40 s on 16 vCPUs (Intel Xeon).", "r²SCAN single point with electric field gradients on a coarser k-mesh as a check (8 atoms, 1,536 k-points, spin-polarised): 2.0 min on 4 vCPUs (Intel Xeon).", "r²SCAN single point (8 atoms, 720 k-points, spin-polarised): 42 s on 4 vCPUs (AMD EPYC).", "Together these used 22 vCPU-minutes."]}}